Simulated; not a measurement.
{"formula": "Sr3Pt2Al9", "space_group": "Immm", "property": "orbital make-up of the electronic states", "method": {"name": "r²SCAN, with Löwdin's projections of the states", "program": "our DFT code", "known_error": "In our tests on 61 crystals, our DFT code and VASP agreed within 0.05 eV on a centre and 1 point on a share nine times in ten, but another choice of orbitals often changes a share by 10 to 60% of itself, and typically moves a centre by 0.1 eV, or by 0.3 for an early metal's d and 0.7 for a metal's p."}, "notes": ["Our DFT code projects the states on free atoms' orbitals, made orthogonal by Löwdin's method, and our own script averages over energy, so counts and shares are approximate.", "A shell's centre is the mean energy of the middle 80% of its filled states, over all its element's atoms, and its marks are the means around their 10% and 90% points. Its count includes its share of the bonds, so a formally empty shell has one too.", "Energies are from the Fermi level, and states are counted down to −12 eV, or −17 for Al 3p. A shell may have gaps between its marks, so its centre is a mean and needn't be a level. Weight in a distant band can pull a mark far out, and the centre too.", "Densities of states are of both spins, and are converged to about 5%, except beside narrow peaks and in dips. Those at the Fermi level are averaged over about 0.1 eV, so beside a steep edge they take in its tail.", "The rest of the states lies in shells that aren't named, such as most elements' outer s, or in no orbital, as between the atoms. Most metals' empty p shells aren't projected on, so their neighbours' counts and shares take in part of that weight.", "The empty d shell of Sr is projected on for the shares, and not for the counts.", "The d shell of Sr is wide enough to take in part of the neighbours' states, so its weight at the Fermi level can be too high.", "These states are calculated without spin–orbit coupling, which would split Pt 5d."], "values": {"filled_shells": {"Pt 5d": {"electrons_per_atom": 9.1, "centre_eV": -3.94, "lower_mark_eV": -5.5, "upper_mark_eV": -2.2}, "Al 3p": {"electrons_per_atom": 2.4, "centre_eV": -2.94, "lower_mark_eV": -6.8, "upper_mark_eV": -0.6}}, "states_at_the_fermi_level_per_eV_per_atom": 0.39, "mean_states_per_eV_per_atom_in_ranges_from_the_fermi_level": {"−1.5 to 0 eV": 0.44, "−0.3 to 0 eV": 0.35, "0 to 0.3 eV": 0.42, "0 to 1.5 eV": 0.34}, "shares_at_the_fermi_level_percent": {"Al 3p": 50, "Sr 4d": 28, "Pt 5d": 7, "the rest": 15}, "states_at_the_fermi_level_per_eV_per_atom_of_its_element": {"Sr 4d": 0.52, "Pt 5d": 0.18, "Al 3p": 0.31}}, "structure": {"cell": {"a": 4.402, "b": 10.526, "c": 12.777}, "sites": [["Sr", "2a", 0, 0, 0], ["Sr", "4i", 0, 0, 0.3141], ["Pt", "4h", 0, 0.2323, 0.5], ["Al", "2d", 0.5, 0, 0.5], ["Al", "8l", 0, 0.2845, 0.1129], ["Al", "8l", 0, 0.349, 0.3266]], "relaxed_in": "r²SCAN", "starting_structure": "a calculated one from the Alexandria database"}, "ground_state": {"method": "r²SCAN", "program": "our DFT code", "energy_above_hull_meV_per_atom": 122, "magnetic_order": "none"}, "notes_on_the_results": {"notes": ["Within 1.5 eV of the Fermi level the density of states, per eV and atom and averaged over about 0.1 eV, is highest (0.65) at −1.30 eV. It stays above half of that from −2.43 to −0.33 eV, which reaches beyond those 1.5 eV. Within 1.5 eV of the Fermi level it is lowest (0.28) at the upper end of that range."]}, "run_times": {"this_property": ["Our DFT code, r²SCAN single point with density of states, 2 runs (14 atoms, 9×9×9 k-mesh, 16×16×16 k-mesh for the density of states): 51 to 90 s each on 16 vCPUs.", "Of these, the runs added for the analysis of the shells (methods run: r²SCAN) used 14 vCPU-minutes.", "Of these, the runs added for the analysis of the Fermi level (methods run: r²SCAN) used 24 vCPU-minutes.", "A calculation may also rest on runs that weren't added for it."]}}